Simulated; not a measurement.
{"formula": "MnPoI6", "space_group": "P-31m", "property": "effective masses", "method": {"name": "r²SCAN+U+rVV10 without spin–orbit coupling or phonons, as the bare bands' conductivity masses, averaged over each edge's carriers at 300 K", "program": "Our DFT code and BoltzTraP2 26.3.1", "known_error": "We have no test on magnets, whose masses depend strongly on the functional and the U."}, "notes": ["A carrier's mass is the harmonic mean over directions.", "The distance to the next band is the least at one k-point, among the states within 0.1 eV of the edge.", "The moments are held in their order, which a real crystal may have lost at 300 K. Another order, even of nearly the same energy, can halve or double a heavy mass.", "These masses can depend strongly on the U, and with the same U two codes differed by a quarter in one of our tests. Real carriers in such a crystal may hop as small polarons, which are left out.", "The remaining notes are on the crystal's structure and ground state.", "Nearly all the compounds of Po from which the hull is built are copies of like elements' compounds, so a missing competing phase is likelier than usual.", "Without spin–orbit coupling, the gap in r²SCAN+U+rVV10 of a compound of Pb, Bi or Po can be far wider than the real one, as it is in PbTe and Bi₂Te₃.", "With spin–orbit coupling a gap in r²SCAN+U+rVV10 is usually too narrow, so it needn't be nearer the real one than the gap without.", "r²SCAN+U+rVV10 can choose the wrong magnetic order, or give one to a crystal that really has none."], "caution": "Some of these results are doubtful; see the notes after them.", "structure": {"cell": {"a": 7.235, "c": 7.203}, "sites": [["Mn", "1a", 0, 0, 0], ["Po", "1b", 0, 0, 0.5], ["I", "6k", 0.3267, 0, 0.242]], "relaxed_in": "r²SCAN+U+rVV10 (U = 1.7 eV on Mn)", "starting_structure": "a guess, made by putting other elements into another crystal's structure, with its cell estimated from like compounds, by learned potentials and a fit to DFT's volumes"}, "values": {"electron_mass_mₑ": 0.63, "electron_masses_by_direction_mₑ": {"in the ab plane": 0.85, "along c": 0.41}, "electron_density_of_states_mass_mₑ": 5.4, "effective_density_of_conduction_states_at_300_K_per_cm3": 3.2e+20, "distance_to_the_next_conduction_band_of_its_spin_eV": 0.0, "hole_mass_mₑ": 2.0, "hole_masses_by_direction_mₑ": {"in the ab plane": 1.5, "along c": 6.7}, "hole_density_of_states_mass_mₑ": 5.4, "effective_density_of_valence_states_at_300_K_per_cm3": 3.2e+20, "distance_to_the_next_valence_band_of_its_spin_eV": 0.0}, "ground_state": {"method": "r²SCAN+U+rVV10", "program": "our DFT code", "energy_above_hull_meV_per_atom": 34, "magnetic_order": "antiferromagnetic"}, "repeats": [{"of": "a calculation of effective masses", "report": ["Carrier masses, on the structure that our DFT code relaxed, by BoltzTraP2 on VASP's bands in r²SCAN+U+rVV10 without spin–orbit coupling, whose gap is 1.85 eV. They are averaged over the carriers in all of a band edge's valleys at 300 K, with one relaxation time.", "Electrons: 0.86 mₑ in the ab plane and 0.42 along c, with a harmonic mean of 0.63. Their density-of-states mass, with all bands and valleys, is 5.44 mₑ. At the edge's own wavevector, the next band of its spin lies 0.28 eV higher. Among the states within 0.1 eV of the edge, that vertical distance falls to zero.", "Holes: 1.58 mₑ in the ab plane and 9.57 along c, with a harmonic mean of 2.19. Their density-of-states mass, with all bands and valleys, is 7.15 mₑ. At the edge's own wavevector, the next band of its spin lies 0.12 eV lower. Among the states within 0.1 eV of the edge, that vertical distance falls to zero.", "The magnetic cell is twice as large as the crystal's primitive cell. That folds the bands, so the next band can be the same one, brought from another wavevector.", "Each run chooses its own uniform k-mesh, which here has 108 points, so part of any difference from another run may be the mesh's.", "These masses can depend strongly on the U, and with the same U two codes differed by a quarter in one of our tests. Real carriers in such a crystal may hop as small polarons, which are left out."], "run_times": {"this_calculation": ["Our DFT code, r²SCAN+U+rVV10 single point, 2 runs (16 atoms, spin-polarised): 42 s (16 k-points) and 80 s (60 k-points) on 16 vCPUs (Intel Xeon).", "BoltzTraP2, band interpolation and Boltzmann transport (16 atoms, 28 bands, 772 irreducible k-points): 46 s on 4 vCPUs (AMD EPYC)."]}}], "notes_on_the_results": {"notes": ["Spin–orbit coupling, which is left out, takes much of r²SCAN+U+rVV10's gap, so the real masses may be far from these, and even several times lighter.", "The magnetic cell is twice as large as the crystal's primitive cell. That folds the bands, so the next band can be the same one, brought from another wavevector.", "A check of the slopes at some points suggests that the interpolation makes the holes about 7% too light.", "The remaining notes are on the crystal's structure and ground state.", "The crystal's relaxation began in space group C2/m with 8 atoms in the primitive cell, and ended within 0.03 Å of the higher symmetry of space group P-31m.", "The spins lie 7.2 Å or more apart and hardly couple, so they would be paramagnetic at all but the lowest temperatures.", "The ground state's band edges weren't searched for again with spin–orbit coupling, so its gap with that may be too wide."]}, "run_times": {"this_property": ["Our DFT code, r²SCAN+U+rVV10 single point with band energies, 7 runs (16 atoms, 60 k-points, spin-polarised): from 29 s (bands at 1 k-point) to 8.2 min (bands at 320 k-points) on 16 vCPUs, summing to 30 min.", "BoltzTraP2, band interpolation and Boltzmann transport (16 atoms, 28 bands, 766 irreducible k-points): 37 s on 4 vCPUs (AMD EPYC).", "Together these used 8.0 vCPU-hours."]}}